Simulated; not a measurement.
{"material": "amorphous Ta₆₂Si₂₃B₈Ni₇", "nominal_atomic_percent": {"B": 8.0, "Ni": 7.0, "Si": 23.0, "Ta": 62.0}, "how_its_cells_were_made": "The learned potential PET-MAD-S 1.6 cooled 6 melts of about 100 atoms (starting temperature 4500 K) at 120 K/ps, with its pressure corrected to DFT's, to 45% of their starting temperature, and then to 300 K in a few ps. VASP, in r²SCAN at one k-point, without spin, then relaxed each glass's atoms and volume at 0 K. So fast a quench leaves more disorder than a real glass has, and the composition may really crystallise or unmix.", "cell": "Number 4 of 6. One cell's values scatter about the glass's.", "atoms_in_the_cell": {"B": 8, "Ni": 7, "Si": 23, "Ta": 62}, "structure": {"method": "A learned potential's quench, relaxed in r²SCAN by VASP.", "cubic_cell_side_angstrom": 11.633, "positions_angstrom": {"B": [[7.43, 5.03, 9.87], [8.97, 4.69, 1.83], [10.96, 4.91, 9.37], [0.81, 3.13, 3.94], [5.65, 8.6, 8.83], [10.37, 8.41, 8.64], [10.12, 9.29, 4.89], [10.25, 5.4, 5.09]], "Ni": [[5.44, 2.71, 1.06], [3.47, 1.1, 1.92], [8.91, 3.69, 5.15], [0.4, 8.54, 10.28], [0.69, 9.31, 7.95], [4.28, 2.45, 5.12], [3.01, 7.62, 1.57]], "Si": [[7.62, 11.03, 6.42], [2.52, 0.75, 0.01], [6.15, 7.34, 1.6], [0.65, 2.1, 10.65], [7.14, 0.94, 1.22], [3.09, 9.25, 5.19], [1.48, 7.76, 6.41], [1.78, 9.05, 0.3], [1.96, 5.47, 1.78], [8.84, 9.57, 2.94], [6.1, 7.07, 5.16], [5.66, 1.95, 8.82], [3.36, 4.45, 5.28], [10.45, 2.28, 3.61], [4.91, 10.98, 1.9], [5.69, 4.2, 2.75], [6.94, 9.96, 10.2], [0.07, 0.56, 5.96], [3.23, 5.82, 8.44], [4.67, 7.03, 10.01], [10.94, 10.4, 9.56], [5.4, 1.78, 3.29], [4.19, 1.12, 6.86]], "Ta": [[9.62, 11.5, 4.57], [10.33, 7.35, 3.79], [0.04, 7.14, 0.97], [10.62, 7.57, 6.49], [0.72, 2.45, 1.61], [1.47, 3.89, 8.83], [0.99, 0.67, 3.58], [3.31, 8.47, 8.29], [4.45, 5.52, 0.77], [8.9, 11.59, 11.03], [0.54, 6.63, 8.7], [9.53, 5.4, 11.25], [7.76, 5.75, 3.49], [4.15, 6.1, 3.41], [2.51, 10.08, 2.5], [11.35, 9.64, 2.4], [7.93, 8.85, 8.04], [10.07, 10.39, 7.06], [5.23, 0.46, 11.02], [6.08, 4.47, 5.37], [6.88, 11.23, 3.76], [5.13, 4.41, 10.02], [5.38, 9.42, 6.31], [8.33, 6.04, 6.16], [2.96, 3.28, 11.59], [10.96, 4.83, 2.78], [4.96, 8.82, 3.44], [9.95, 2.94, 9.43], [9.13, 6.22, 8.7], [7.03, 7.25, 10.73], [7.9, 2.78, 3.03], [3.11, 3.32, 3.01], [0.13, 11.36, 0.19], [4.36, 3.73, 7.47], [6.64, 1.68, 5.86], [1.67, 7.53, 3.76], [3.78, 6.82, 6.03], [6.06, 6.44, 7.91], [2.34, 6.56, 10.85], [8.82, 7.35, 1.54], [9.44, 8.61, 10.8], [10.74, 4.28, 7.1], [9.58, 0.31, 1.96], [2.35, 11.08, 6.98], [7.41, 2.64, 10.73], [7.97, 8.81, 5.22], [1.78, 2.48, 6.1], [3.87, 0.01, 4.43], [7.1, 4.88, 0.73], [0.12, 0.95, 8.43], [0.43, 4.57, 11.41], [7.82, 0.6, 8.72], [0.94, 5.23, 5.23], [7.48, 3.71, 7.84], [2.18, 10.54, 9.86], [4.52, 9.16, 11.49], [3.02, 1.58, 9.11], [9.44, 1.7, 6.73], [0.62, 9.86, 5.03], [7.1, 9.82, 1.09], [5.09, 10.88, 8.59], [9.71, 2.75, 0.71]]}}, "density": {"method": "The volume that VASP's r²SCAN gave after the learned potential's quench.", "known_error": "Against 31 measured amorphous metals it was 3% high on average, and its root-mean-square error in a change was 9%.", "g_per_cm3": 13.0}, "resistivity": {"method": "Calculated by the Kubo–Greenwood formula, in r²SCAN without spin, by our plane-wave PAW DFT code, at 500 eV on a shifted 3×3×3 mesh. The formula's delta function is broadened to a half-width of 0.1 eV at 1/e of its height. The conductivity is averaged over the axes. The structure is VASP's relaxed one, with no thermal motion, so the temperature enters only by the Fermi function. Spin–orbit coupling, localisation beyond the cell, and a real sample's impurities, voids and surfaces are left out.", "known_error": "It narrowly missed our bar on 93 measured amorphous metals with under 40% of Mn, Fe and Co. It was about 10% low on average, and the root-mean-square error of the logarithm was 26% (32% among films), against 53% for one constant. By a split made afterwards, the 71 that are based on transition metals give 21% against 28%, with 83% of clearly different pairs in the right order, where our bar is 85%. All ten that measure over 300 µΩ cm came out at 0.4 to 0.7 of that. Only one of the 93 held nitrogen, and none was a boride or phosphide of an early transition metal.", "at_300_k_microohm_cm": 190.0, "at_other_broadenings_microohm_cm": {"0.05 eV": 196.0, "0.2 eV": 192.0, "0.4 eV": 180.0}, "notes_on_the_results": {"cautions": ["Among the checked alloys that were calculated at 100 to 200 µΩ cm, one constant did as well as this method (22%), so a small difference from another such alloy may not be real."]}}, "density_of_states": {"method": "Our sums over the same levels, in r²SCAN without spin, by our plane-wave PAW DFT code, each broadened by exp(−x²/s²) with s = 0.15 eV, and counting both spins.", "known_error": "It wasn't checked against measurements. A measured Sommerfeld coefficient is larger than the bare one, by the electrons' coupling to vibrations and spins.", "at_the_fermi_level_per_ev_and_atom": 0.51}, "run_times": ["r²SCAN ground state and Kubo–Greenwood sums in our DFT code (100 atoms): 278 s on 16 vCPUs (AMD EPYC)."]}